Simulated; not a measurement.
{"formula": "Na2BiInO4", "space_group": "P2/m", "property": "Bader charges", "method": {"name": "r²SCAN, with Bader's analysis of the density", "program": "our DFT code", "known_error": "In our tests on over 100 crystals, our DFT code's and VASP's mean charges of an element differed by 0.01 e in the median, and by about 0.3 e at most, in perchlorates, where our DFT code's match a calculation with all the electrons."}, "notes": ["A Bader charge is not an oxidation state: in a salt it's usually smaller, and in an alloy it also counts how the atoms share the space.", "Our own script averages the atoms' charges, and gives any maximum of the density on a bond between two like atoms of a non-metal or metalloid to those atoms.", "The values leave out spin–orbit coupling.", "The remaining notes are on the crystal's structure and ground state.", "The gap of an oxide of Zn, Cd, In or tetravalent Sn in r²SCAN is often half the real one.", "With spin–orbit coupling a gap in r²SCAN is usually too narrow, so it needn't be nearer the real one than the gap without."], "structure": {"cell": {"a": 5.903, "b": 3.37, "c": 5.858, "beta": 109.58}, "sites": [["Na", "1a", 0, 0, 0], ["Na", "1e", 0.5, 0.5, 0], ["Bi", "1f", 0, 0.5, 0.5], ["In", "1g", 0.5, 0, 0.5], ["O", "2m", 0.2648, 0, 0.7252], ["O", "2n", 0.2761, 0.5, 0.2834]], "relaxed_in": "r²SCAN", "starting_structure": "a calculated one from the Alexandria database"}, "values": {"mean_charges_e": {"Na": 0.87, "Bi": 1.8, "In": 1.87, "O": -1.35}, "mean_basin_volumes_Å3": {"Na": 8.4, "Bi": 17.7, "In": 12.3, "O": 15.7}}, "ground_state": {"method": "r²SCAN", "program": "our DFT code", "energy_above_hull_meV_per_atom": 81, "magnetic_order": "none"}, "run_times": {"this_property": ["Our DFT code, r²SCAN single point with Bader charges (8 atoms, 336 k-points): 26 s on 4 vCPUs (Intel Xeon)."]}}